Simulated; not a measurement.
{"formula": "MgHfN2", "space_group": "I4_1/amd", "property": "relaxed structure and formation energy", "method": {"name": "r²SCAN", "program": "dft", "known_error": "On compounds other than oxides and halides in our tests, it missed measured formation enthalpies by 0.06 eV per atom and volumes by 1.6% on average. Its competing phases and elements may have used any of our builds. Put on one zero, their energies agreed within 0.13 meV per atom in nine of ten, but about one magnetic run in fifty ended in another state."}, "notes": ["A learned potential took the relaxation's first steps, and DFT finished it. No distortion of lower symmetry was looked for, except any that an order of spins or orbitals brings, so the crystal may be unstable against one.", "The values with spin–orbit coupling rest on a further run, with no atom moved. All the others leave it out.", "The hull is built from a list of measured and predicted phases of these elements, in the same method. Most of those were relaxed by a learned potential and then loosely by DFT, which in a few left the potential's cell as it was.", "In our tests the cohesive energies of 22 transition metals missed by 0.4 eV per atom on average, and a compound carries its elements' errors in proportion.", "The formation energy is relative to hcp Mg, hcp Hf and N₂ molecules.", "The gap in r²SCAN is typically 20 to 30% too narrow, by our tests."], "structure": {"origin_choice": 2, "cell": {"a": 4.418, "c": 9.142}, "sites": [["Mg", "4a", 0, 0.75, 0.125], ["Hf", "4b", 0, 0.25, 0.375], ["N", "8e", 0, 0.25, 0.1353]], "relaxed_in": "r²SCAN", "before_relaxation": {"source": "a calculated one from the Open Quantum Materials Database", "space_group": "I4_1/amd", "origin_choice": 2, "cell": {"a": 4.413, "c": 9.144}, "sites": [["Mg", "4a", 0, 0.75, 0.125], ["Hf", "4b", 0, 0.25, 0.375], ["N", "8e", 0, 0.25, 0.1356]]}}, "values": {"formation_energy_eV_per_atom": -1.68, "energy_above_hull_meV_per_atom": 0, "cohesive_energy_eV_per_atom": 6.09, "band_gap_eV": 1.19, "gap_is_direct": true, "least_direct_gap_eV": 1.19, "density_g_per_cm3": 8.59, "volume_Å3_per_atom": 11.15, "magnetic_order": "none", "formation_energy_with_spin_orbit_eV_per_atom": -1.678, "band_gap_with_spin_orbit_eV": 1.13, "least_direct_gap_with_spin_orbit_eV": 1.13, "dimensions_of_bonding": 3, "is_polar": false, "nearest_neighbours_Å": {"Hf–N": 2.19, "Mg–N": 2.21}, "neighbours": {"Mg": "6 N (4 at 2.21 and 2 at 2.38 Å) [MgN₆ octahedron]", "Hf": "6 N (2 at 2.19 and 4 at 2.21 Å), 8 Mg (4 at 3.12 and 4 at 3.18 Å) and 4 Hf at 3.18 Å [HfN₆ octahedron]", "N": "3 Hf (1 at 2.19 and 2 at 2.21 Å) and 3 Mg (2 at 2.21 and 1 at 2.38 Å)"}, "shortest_distances_of_other_pairs_Å": {"Mg–Mg": 3.18}, "lowest_mixture_of_other_formulas": [{"formula": "MgHf2N3", "space_group": "Pnma", "share_of_atoms": 0.75, "formation_energy_eV_per_atom": -1.772, "structure_is_from": "Alexandria"}, {"formula": "Mg3N2", "space_group": "Ia-3", "share_of_atoms": 0.208, "formation_energy_eV_per_atom": -0.922, "structure_is_from": "the Materials Project"}, {"formula": "N2", "space_group": "Pa-3", "share_of_atoms": 0.042, "formation_energy_eV_per_atom": -0.016, "structure_is_from": "the Materials Project"}], "energy_above_that_mixture_meV_per_atom": -158}, "notes_on_the_results": {"notes": ["Through its 6 N, Mg shares edges with 4 Mg and 8 Hf, and corners with 4 Mg (Mg–N–Mg 175°) and 2 Hf. Through its 6 N, Hf shares edges with 8 Mg and 4 Hf, and corners with 2 Mg and 4 Hf (Hf–N–Hf 175°).", "Another structure of this formula, one built by analogy with a form of CaHfN₂, in space group R-3m, lies 14 meV per atom above the crystal.", "The relaxed crystal is itself among the listed phases, one built by analogy with a form of MgZrN₂.", "No moments survive from a start with parallel spins.", "The band gap is direct, at Γ."]}, "run_times": {"relaxation_and_ground_state": ["The learned potential PET-MAD, first guess at the structure, which DFT may not use (8 atoms): 11 s on 4 vCPUs (Intel Xeon).", "r²SCAN single point, 3 runs (8 atoms): from 3 s (75 k-points) to 8 s (400 k-points) on 4 vCPUs (AMD EPYC 9R45), summing to 16 s.", "r²SCAN relaxation (8 atoms, 5×5×5 k-mesh, 5 steps): 10 s on 4 vCPUs (Intel Xeon Platinum 8488C).", "r²SCAN single point with band energies, 2 runs (8 atoms, 5×5×5 k-mesh): 4 s (bands at 3 k-points) and 6 s (bands at 70 k-points) on 4 vCPUs.", "r²SCAN+SOC single point with band energies (8 atoms, 75 k-points, bands at 8 k-points): 5 s on 4 vCPUs (AMD EPYC 9R45).", "Together these used 3.5 vCPU-minutes."]}}